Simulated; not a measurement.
{"formula": "Ti5Mo", "space_group": "P4/mmm", "property": "optical response and colour of a metal", "method": {"name": "r²SCAN", "program": "dft", "known_error": "In our tests on 21 metals, its reflectance near 633 nm missed the measured one by 4 percentage points in the median, but by 19 to 28 in copper, TiN and AuAl₂, and in an earlier test by 38 in VN."}, "notes": ["The spectrum is that of independent particles, without local fields or spin–orbit coupling. The free electrons' damping isn't calculated, but taken as 0.1 eV. The transitions between bands are smeared by 0.1 eV, and their lifetimes, which would smooth peaks and dips, are left out.", "A reflectance is a flat surface's at normal incidence, and the colour is that of its mirror reflection in daylight. They and ε are means over polarisations. The film is free-standing and has that mean ε, and the sunlight is AM1.5G. The sphere is far smaller than the wavelength, and a value for a range is a mean over photon energy. The dip is the lowest clear local minimum from 390 to 750 nm, and its place is only rough.", "These are the figures of the magnetic order that is given, and can change much with that order. The plasma energy and colour can be far off if the moments are false.", "The lowest plasmon is taken as the first energy at which ε₁ rises through zero with an ε₂ under 2, or under 5 if that zero is sharp. The strongest peak of energy loss can lie far higher. Over 8 eV ε₁ often grazes zero, so the plasmon can be many eV wide, and another zero could have counted. Its energy hasn't been tested against measurement.", "The remaining notes are on the crystal's structure and ground state.", "r²SCAN can give a metal moments that are too large, or that the real one lacks, and can choose the wrong order."], "caution": "The crystal's structure or ground state is in some doubt; see the notes after the results.", "structure": {"cell": {"a": 3.161, "c": 10.239}, "sites": [["Ti", "1a", 0, 0, 0], ["Ti", "2g", 0, 0, 0.3546], ["Ti", "2h", 0.5, 0.5, 0.1743], ["Mo", "1d", 0.5, 0.5, 0.5]], "relaxed_in": "r²SCAN", "starting_structure": "a calculated one from the Alexandria database"}, "values": {"unscreened_plasma_energy_of_free_electrons_eV": 3.86, "least_unscreened_plasma_energy_over_polarisations_eV": 2.48, "polarisation_of_plasmon_and_onset": "across c", "lowest_plasmon_eV": 9.24, "interband_onset_eV": null, "reflectance_percent": {"450 nm": 50, "550 nm": 49, "633 nm": 53, "650 nm": 54}, "permittivity_at_633_nm": {"ε1": -1.1, "ε2": 17}, "dip_in_reflectance": {"wavelength_nm": 520, "reflectance_percent": 47}, "interband_ε2": {"0.5 eV": 78, "0.75 eV": 59, "1 eV": 44, "1.25 eV": 31, "1.5 eV": 21, "2 eV": 17, "3 eV": 17, "5 eV": 8.2}, "plasmonic_quality_−ε1/ε2_at_633_nm": 0.06, "colour_CIELAB": {"L*": 76, "a*": 3, "b*": 0, "C*": 3}, "sunlight_absorbed_by_an_opaque_piece_percent": 40, "daylight_through_a_10_nm_film_percent": 27, "width_of_hyperbolic_range_eV": 0.0, "absorption_of_a_small_sphere_in_water_um2_per_um3": {"400 to 700 nm": 14, "700 to 1350 nm": 5.3}, "mean_interband_ε2_from_800_to_2500_nm": 45}, "ground_state": {"method": "r²SCAN", "program": "dft", "energy_above_hull_meV_per_atom": 80, "magnetic_order": "antiferromagnetic"}, "notes_on_the_results": {"notes": ["The free electrons' plasma energy is 3.86 eV (4.4 across c and 2.5 along c). The plasmon is given for light polarised across c, where the crystal conducts best. That polarisation's ε₁ first rises through zero at 1.99 eV, but with an ε₂ of 17 that is too damped to count as a plasmon. The lowest zero that is sharp, or has little loss, is the plasmon at 9.24 eV.", "Up to 8 eV, the mean ε₂ of the transitions between bands has local peaks of 23 at 3.8 eV and 4.8 at 7.0 eV. For light polarised across c, the ε₂ of the transitions between bands is already over 1 at 0.3 eV, the lowest energy that is looked at, so no onset is given. A clear window, in which it stays under 1 just above the plasmon, is looked for only where the plasmon lies under 5 eV.", "At 633 nm, depending on the polarisation, it reflects 51% across c and 56% along c, a contrast of 4 points by the unrounded values.", "The absorption of a small sphere of it in water has no strong, clear peak between 0.5 and 5 eV, but rises to 51 μm² per μm³ by 5 eV. The sphere's plasmon needs ε₁ near −3.5 and a small ε₂.", "From 1.99 eV to 2.12 eV, ε₁ is negative for one polarisation and positive for another. But to count as hyperbolic it has to be larger in size than ε₂ in both, and no such range is 0.05 eV wide. Within that stretch it comes nearest at 2.08 eV, where ε is 0.77 + 17i across c and −0.90 + 16i along c.", "The remaining notes are on the crystal's structure and ground state.", "Another structure of this formula, one from Alexandria in space group P-1, lies 47 meV per atom below the crystal."]}, "run_times": {"this_property": ["r²SCAN single point with independent-particle optics (12 atoms, 432 k-points, 198 bands, k·p interpolation between the k-points, spin-polarised): 2.1 min on 16 vCPUs (Intel Xeon)."]}}